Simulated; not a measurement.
{"formula": "Ba2TiSeS3", "space_group": "Immm", "property": "lattice thermal conductivity", "of": {"temperature_K": 300}, "method": {"name": "harmonic phonons by finite displacements in r²SCAN+rVV10", "program": "Our DFT code for the forces and phonopy 4.13 for the interpolation, with our own scripts for the force constants and sums", "known_error": "In our tests of r²SCAN, 11 of 136 crystals with a measured structure had an imaginary mode, and in 7 crystals whose lowest mode was at 20i to 73i cm⁻¹, VASP's lay within 9 cm⁻¹ of it."}, "notes": ["The electrons are smeared by 0.15 eV, which weakens any anomaly that comes from the Fermi surface.", "In a metal an imaginary mode can depend on the functional: in our test on a compound without moments, one of about 70i cm⁻¹ in r²SCAN was a real 75 in PBEsol.", "The k-points can move a metal's low modes far: in our tests a denser mesh raised one by half in one metal, and made a large imaginary one real in another."], "caution": "Some of these results are doubtful; see the notes after them.", "structure": {"cell": {"a": 4.739, "b": 4.936, "c": 15.728}, "sites": [["Ba", "4i", 0, 0, 0.3554], ["Ti", "2a", 0, 0, 0], ["Se", "2d", 0.5, 0, 0.5], ["S", "2b", 0, 0.5, 0.5], ["S", "4i", 0, 0, 0.1589]], "relaxed_in": "r²SCAN+rVV10", "starting_structure": "a calculated one from the Alexandria database"}, "values": {"conductivity_W_per_m_K": null}, "ground_state": {"method": "r²SCAN+rVV10", "program": "our DFT code", "energy_above_hull_meV_per_atom": 78, "magnetic_order": "none"}, "notes_on_the_results": {"notes": ["No conductivity was calculated, since the Boltzmann equation needs every phonon to be real.", "The imaginary modes weren't calculated again with more k-points, although too few can make one where the bands are steep.", "There are imaginary modes at 3 of the 5 wavevectors that were calculated. The lowest calculated mode is 110i cm⁻¹ at Γ. It has 83% of its kinetic energy on Ti, and moves the atoms mostly along a. Ti moves furthest. So the crystal, as calculated, would distort at 0 K, unless zero-point motion prevents it. Heat can make such a structure stable, which harmonic phonons can't show.", "The remaining notes are on the crystal's structure and ground state.", "The ground state's bands, in r²SCAN+rVV10, touch or overlap only slightly, and that functional can close a real gap."]}, "run_times": {"this_property": ["Our DFT code, r²SCAN+rVV10 single point (7 atoms, 512 k-points): 31 s on 4 vCPUs (Intel Xeon).", "Our DFT code, r²SCAN+rVV10 single point, 37 runs: from 14 s (7 atoms, 512 k-points) to 56 s (14 atoms, 256 k-points) on 16 vCPUs, summing to 18 min.", "phonopy, phonon spectrum and thermal properties from given force constants (7 atoms): 1 s on 4 vCPUs (Intel Xeon).", "phonopy, phonon density of states from given force constants (7 atoms): 1 s on 4 vCPUs (Intel Xeon).", "Together these used 4.8 vCPU-hours."]}}